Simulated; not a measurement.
{"formula": "LiSbF4", "space_group": "P2_13", "property": "Seebeck coefficient against doping and temperature", "of": {"carriers": "electrons"}, "method": {"name": "Boltzmann equation at a constant relaxation time, on r²SCAN's bands with spin–orbit coupling", "program": "The DFT code and BoltzTraP2 26.3.1", "known_error": "In our only tests with gaps over 1 eV in r²SCAN, on three oxides and TiCoSb, whose gaps reach 2.2 eV, it fell short of all 14 measured coefficients, typically by a third."}, "notes": ["BoltzTraP2 interpolated the bands from 46 k-points that symmetry leaves distinct, and misses further points near the edges by about 2 meV.", "Each mass is that of one parabolic band with as many electrons and the same conductivity or Seebeck coefficient.", "While one sign of carrier conducts, the coefficient depends on how the relaxation time changes with energy, and not on its length. The second set of values has scattering in proportion to the density of states, which in doped crystals missed measurements by more, nearly always falling short, and sometimes had the wrong sign.", "Doping only moves the Fermi level in the static crystal's bands, which is crude at 10²¹ per cm³. Phonon drag and polarons are left out, and whether the crystal can be so doped or so heated isn't calculated.", "The remaining notes are on the crystal's structure and ground state.", "The gap of a halide in r²SCAN is typically 25 to 35% too narrow, by our tests."], "caution": "Some of these results are doubtful; see the notes after them.", "values": {"net_doping_per_cm3": [1e+18, 1e+19, 1e+20, 1e+21], "seebeck_coefficient_microvolt_per_K": {"300 K": [-769, -571, -372, -172], "600 K": [-805, -606, -408, -206], "900 K": [-818, -620, -421, -218]}, "seebeck_coefficient_with_scattering_by_density_of_states_microvolt_per_K": {"300 K": [-765, -566, -368, -173], "600 K": [-817, -618, -420, -221], "900 K": [-844, -646, -447, -248]}, "conductivity_over_relaxation_time_1e18_per_ohm_m_s": {"300 K": [0.0058, 0.058, 0.58, 5.5], "600 K": [0.0045, 0.045, 0.45, 4.3], "900 K": [0.0037, 0.037, 0.36, 3.5]}, "fermi_level_above_the_conduction_band_bottom_eV": {"300 K": [-0.18, -0.12, -0.06, 0.01], "600 K": [-0.4, -0.28, -0.16, -0.04], "900 K": [-0.63, -0.46, -0.28, -0.09]}, "conductivity_mass_in_electron_masses": {"300 K": [4.9, 4.9, 4.9, 5.2], "600 K": [6.2, 6.2, 6.2, 6.6], "900 K": [7.7, 7.7, 7.7, 8.2]}, "seebeck_mass_in_electron_masses": {"300 K": [8.5, 8.5, 8.4, 7.5], "600 K": [5.6, 5.6, 5.5, 5.0], "900 K": [4.1, 4.1, 4.1, 3.7]}, "highest_power_factor_over_relaxation_time_1e10_W_per_m_K2_s": {"300 K": 16, "600 K": 18, "900 K": 16}, "doping_at_that_power_factor_per_cm3": {"300 K": 9e+20, "600 K": 1e+21, "900 K": 1e+21}, "seebeck_coefficient_at_that_power_factor_microvolt_per_K": {"300 K": -186, "600 K": -206, "900 K": -218}, "gap_of_these_bands_eV": 5.71}, "structure": {"cell": {"a": 6.845}, "sites": [["Li", "4a", 0.0837, 0.0837, 0.0837], ["Sb", "4a", 0.3999, 0.3999, 0.3999], ["F", "4a", 0.928, 0.928, 0.928], ["F", "12b", 0.039, 0.6252, 0.1806]], "relaxed_in": "r²SCAN", "starting_structure": "a calculated one from the Materials Project"}, "ground_state": {"method": "r²SCAN", "program": "dft", "energy_above_hull_meV_per_atom": 0, "magnetic_order": "none"}, "notes_on_the_results": {"notes": ["The bands have a gap of 5.71 eV, against a gap of 5.80 eV without spin–orbit coupling.", "Within 0.3 eV of their bottom, the conduction bands have minima at M (3 valleys, shared by 2 bands) and at R (one valley, shared by 3 bands of one spin, 0.27 eV higher). Valleys with a barrier of under 15 meV between them count as one. Where the coupling parts the spins, a valley that is named for a point may lie beside it.", "The highest power factor is sought among the dopings of 10¹⁷ to 10²¹ per cm³ that give the coefficient the carriers' own sign, and leave the Fermi level within 0.5 eV of the gap. At 600 and 900 K it is still rising at one of those limits.", "The remaining notes are on the crystal's structure and ground state.", "Learned potentials relaxed some other structures of this formula and put them higher, and DFT didn't calculate them, so one may still be lower."]}, "run_times": {"this_property": ["r²SCAN+SOC single point with band energies, 3 runs (24 atoms, 32 k-points): from 10 s (bands at 15 k-points) to 91 s (bands at 69 k-points) on 16 vCPUs, summing to 1.9 min.", "BoltzTraP2, band interpolation and Boltzmann transport (24 atoms, 18 bands, 46 irreducible k-points): 4 s on 4 vCPUs (AMD EPYC).", "BoltzTraP2, band interpolation and search for valleys (24 atoms, 18 bands, 46 irreducible k-points): 3 s on 4 vCPUs (AMD EPYC).", "Together these used 32 vCPU-minutes."]}}